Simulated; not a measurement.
{"formula": "Sr3LaMn4O12", "space_group": "Pmm2", "property": "altermagnetism and spin splitting", "method": {"name": "r²SCAN+U (U = 1.7 eV on Mn)", "program": "The DFT code and BoltzTraP2 26.3.1", "known_error": "Its classing of a given order agreed with a second analysis for all 137 antiferromagnets in our tests, and r²SCAN overstated the largest splitting by 40% in the one metal that we set against photoemission (Yang et al., arXiv:2405.12575)."}, "notes": ["These values belong to the calculated collinear order, which may well not be the real one, and another order would have others.", "The remaining notes are on the crystal's structure and ground state.", "r²SCAN+U can choose the wrong magnetic order, or give one to a crystal that really has none."], "caution": "Some of these results are doubtful; see the notes after them.", "values": {"is_altermagnet": true, "largest_spin_moment_within_a_sphere_μB": 2.81, "wave_type": "d", "mean_splitting_in_the_top_1_eV_of_filled_states_eV": 0.005, "mean_splitting_in_the_bottom_1_eV_of_empty_states_eV": 0.001, "largest_splitting_in_those_filled_states_eV": 0.053, "largest_spin_polarisation_of_a_current_percent": null, "is_clearly_below_other_sorts_of_order": false, "best_other_order_less_best_altermagnet_meV_per_magnetic_atom": 0.1}, "structure": {"cell": {"a": 5.448, "b": 7.564, "c": 5.464}, "sites": [["Sr", "1a", 0, 0, 0], ["Sr", "1b", 0, 0.5, 0.0014], ["Sr", "1c", 0.5, 0, 0.5022], ["La", "1d", 0.5, 0.5, 0.5057], ["Mn", "2g", 0, 0.2483, 0.502], ["Mn", "2h", 0.5, 0.2482, 0.0026], ["O", "1a", 0, 0, 0.4771], ["O", "1b", 0, 0.5, 0.5255], ["O", "1c", 0.5, 0, 0.0262], ["O", "1d", 0.5, 0.5, 0.9743], ["O", "4i", 0.2525, 0.2428, 0.7498], ["O", "4i", 0.2542, 0.2672, 0.2565]], "relaxed_in": "r²SCAN+U (U = 1.7 eV on Mn)", "starting_structure": "a calculated one from the Materials Project"}, "ground_state": {"method": "r²SCAN+U", "program": "dft", "energy_above_hull_meV_per_atom": 10, "magnetic_order": "antiferromagnetic"}, "notes_on_the_results": {"notes": ["In the calculated order, spins are opposed in all of the Mn2–Mn2 pairs at 3.76 Å and in all of the Mn1–Mn1 pairs at 3.76 Å. An element's sites are numbered as they come in the structure. The real crystal's pattern can be another.", "It is an altermagnet, of d-wave type. No translation or inversion takes one spin's atoms to the other's, but a twofold rotation does. So the two spins' bands are split, with a sign that changes across two surfaces through Γ. Of the orders that were searched, the best that isn't an altermagnet lies within 4 meV per Mn of it, which is too close to rank. That compares the best order of each sort on the structure and k-points of the search's rougher runs, and so leaves out what each gains by relaxing. An order that alternates from cell to cell is no altermagnet. For each of the 7 distinct ways to double the cell, the one that is most like this order was also run, with no atom moved from this order's own relaxed structure. The lowest of those, which alternates across the (010) planes, lies 7.5 meV per Mn higher. The energy that is given for the best other order counts the lowest of the doubled cells too.", "The splittings leave out spin–orbit coupling, and are between each band and the same band of the other spin at its k-point. A mean splitting is over a mesh of 1,009 k-points that is skewed to keep off the planes where symmetry allows no splitting. The largest splitting found in the top 1 eV of the filled states is 0.053 eV, between −1.05 and −0.99 eV from the Fermi level, at a point near k = (0, 0.25, 0.08). Bands are paired in order of energy, which understates a splitting where they cross. By BoltzTraP2, at 300 K and with one relaxation time for both spins, a current is polarised by 0% at most, which is less than the k-mesh resolves. Here k is in the reciprocal axes of the conventional cell.", "The remaining notes are on the crystal's structure and ground state.", "The crystal's relaxation began in space group P2 with 20 atoms in the primitive cell, and ended within 0.03 Å of the higher symmetry of space group Pmm2.", "Against the structure on which the magnetic orders were first compared, the lowest one's relaxation strains the crystal by up to 1.1%.", "The crystal comes out as a metal with its U, which suits insulators: a U favours moments, and an order of charges or orbitals that would open a gap can be missed."]}, "run_times": {"this_property": ["r²SCAN+U single point with band energies (20 atoms, 400 k-points, bands at 504 k-points, spin-polarised): 2.2 min on 16 vCPUs (Intel Xeon).", "BoltzTraP2, band interpolation and Boltzmann transport for one spin (20 atoms, 2 bands, 260 irreducible k-points): 2 s on 16 vCPUs (AMD EPYC).", "r²SCAN+U single point, 8 runs (spin-polarised): from 25 s to 86 s (both of those: 40 atoms, 96 k-points) on 16 vCPUs, summing to 7.8 min.", "Together these used 2.7 vCPU-hours."]}}